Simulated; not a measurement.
{"series": "Selective deposition: AcOH [acetic acid] on each surface", "what_changes": "the surface", "about": "These values are gathered from the members' own records, and the series may have further members that aren't given here. A pair of members is compared in the methods that have both. The methods disagree on it if two put it in opposite orders, each by more than any stated margin, and it's otherwise too close to tell if one is within that margin. Signs are counted likewise. A percentage is null where the mean size is within the margin. Agreement between methods doesn't show that they're right.", "quantities": [{"quantity": "the whole molecule's adsorption energy, in eV", "methods_and_checks": ["Plane-wave PAW DFT on slabs in the DFT code. Learned potentials proposed the structures, r²SCAN+rVV10 converged them, and any other method is a single point on those. Energies have no zero-point terms. The fastest of the searched reactions is taken for each member, by transition-state theory at 250 °C and 10 Pa, so its sort can change along the series. No rate can exceed the gas's collisions with a site. A star marks what is bound to the surface, and an amorphous face is one small patch, whose sites may not be typical. A product can fall back until its by-product leaves, or until a further step uses it up, which is assumed to take a second. An H atom that splits off an arriving molecule on a metal is assumed not to return. This method's transition states missed our check against measurements: r²SCAN+rVV10 put 18 of 19, mostly of small molecules on silicon and metals, lower against the gas than experiments do, and was off by 0.38 eV on average (76% of their mean size, or 3.7 decades in a rate at 250 °C), and rev-vdW-DF2 by 0.30 eV (59%). A second check judged r²SCAN+rVV10's mean errors by pass marks that we fixed beforehand. Its measurements are mostly of small molecules, and its desorptions mostly of weakly bound ones, near 200 K. The 55 free-energy barriers to desorption from metals were 22% off, mostly too high, which passes, but is no better than guessing one value for all (rev-vdW-DF2 was 30% off, mostly too low, and misses). Without Au and Ag r²SCAN+rVV10's error is 32%, which would miss. The 31 on bare oxides and graphite were 18% off, which passes (rev-vdW-DF2 was 29% off, and misses). The 20 prefactors of desorption were 1.5 decades off, mostly too high, which only just passes, but is no better than guessing one value for all. The 16 free-energy barriers to a first reaction on metals were 26% off, mostly too low, which misses (rev-vdW-DF2 was 26% off, mostly too low, and misses). The 14 free-energy barriers to a layer's decomposition on metals were 51% off, mostly too high, which misses, and is no better than guessing one value for all (rev-vdW-DF2 was 50% off, and misses). The worst was four times too high, in a perfect layer that left its fragments no free site, and 3 more layers gave no value. The 10 chances that a precursor reacts at a collision were 4.2 decades off, too high in 8, which misses, and is no better than guessing one value for all (rev-vdW-DF2 was 4.0 decades off, too high in 8, and misses). About half of those references are our estimates from the dose that saturates a face, whereas the calculation is for its best site. The 12 chances that H₂ or CH₄ reacts at a collision with a metal were 1.6 decades off, too high in 12, which passes (rev-vdW-DF2 was 1.0 decades off, too high in 10, and passes). The 43 full layers' densities were 27% off, which misses. On metals the outcome was right for 42 of 43 molecules that react on heating, and 18 of 27 that leave whole, which misses. Another 5 of its slowest cases hadn't ended. No rate was checked for a precursor of Mo, Ru or Hf, on a native oxide, or for any precursor on a layer. These are calculated steps on ideal slabs, and no forecast of whether or where a film grows, even where the methods agree. A rule that we built on such steps called 22 of 50 published cases of selective deposition rightly (44%), where always saying “no selectivity” gets 25."], "members": [{"member": "AlN(0001), with NH₂ on three in four of the top Al atoms and NH₃ on the rest", "r²SCAN+rVV10": -0.63, "rev-vdW-DF2": -0.54, "optB88-vdW": -0.61, "HSE06-D3(BJ)": -0.58, "ωB97M-V": -0.57}, {"member": "Cu₂O(100) with 5.6 bridging OH per nm² (a model of copper's native oxide)", "r²SCAN+rVV10": -0.94, "rev-vdW-DF2": -0.79, "optB88-vdW": -0.9}, {"member": "Si(100)-(2×1), with one H on each dimer atom", "note": "Our H-terminated Si(100) is taken to keep all its H, but a dimer's loss of H₂ costs only 2.2 eV on average in r²SCAN+rVV10. So a hot face has some bare dimers, whose reactions are left out, and can outweigh those that are given.", "r²SCAN+rVV10": -0.36, "rev-vdW-DF2": -0.32, "optB88-vdW": -0.42, "HSE06-D3(BJ)": -0.36, "ωB97M-V": -0.43}, {"member": "TiN(111), with a full layer of O in the places of the next N, and H on one O in three", "note": "Our oxidised TiN ends in a closed, ordered layer, in which each O is bonded to three Ti, with no terminal OH or open Ti. In r²SCAN+rVV10 at 250 °C, eight inhibitors reacted 3 to 26 decades more slowly on it than on our amorphous TiO₂, so a real, disordered oxide on TiN may be far more reactive.", "r²SCAN+rVV10": -0.96, "optB88-vdW": -0.97}, {"member": "a disordered RuO₂ layer on Ru(0001), with 3.8 OH per nm² (a model of ruthenium's native oxide)", "r²SCAN+rVV10": -1.51, "rev-vdW-DF2": -1.23, "optB88-vdW": -1.36}, {"member": "amorphous Al₂O₃ with 7.2 OH per nm²", "note": "One of the face's protons moved to, or well towards, another atom under the bound molecule. The binding includes that, and no barrier to it was searched for.", "r²SCAN+rVV10": -1.5, "rev-vdW-DF2": -1.32, "optB88-vdW": -1.42, "HSE06-D3(BJ)": -1.42, "ωB97M-V": -1.42}, {"member": "amorphous HfO₂ with 6.7 OH per nm²", "r²SCAN+rVV10": -1.33, "rev-vdW-DF2": -1.14, "optB88-vdW": -1.29, "HSE06-D3(BJ)": -1.31, "ωB97M-V": -1.31}, {"member": "amorphous MoO₃ with 4.1 OH per nm² (a model of molybdenum's native oxide)", "note": "D3's coefficients for Mo switch near these structures, by a step of about 0.17 eV for each such atom, so HSE06-D3(BJ)'s values are less sure.", "r²SCAN+rVV10": -1.16, "optB88-vdW": -1.15, "HSE06-D3(BJ)": -0.92, "ωB97M-V": -1.0}, {"member": "amorphous SiO₂ with 4.1 OH per nm²", "r²SCAN+rVV10": -1.1, "rev-vdW-DF2": -1.05, "optB88-vdW": -1.18, "HSE06-D3(BJ)": -1.12, "ωB97M-V": -1.06}, {"member": "amorphous Si₃N₄ with 4.3 NH₂ and 4.3 NH per nm²", "r²SCAN+rVV10": -1.02, "rev-vdW-DF2": -0.93, "HSE06-D3(BJ)": -1.05, "ωB97M-V": -0.95}, {"member": "amorphous Ta₂O₅ with 4.7 OH per nm²", "r²SCAN+rVV10": -1.56, "rev-vdW-DF2": -1.42, "optB88-vdW": -1.59, "HSE06-D3(BJ)": -1.51, "ωB97M-V": -1.53}, {"member": "amorphous TiO₂ with 4.1 OH per nm²", "r²SCAN+rVV10": -1.35, "rev-vdW-DF2": -1.17, "optB88-vdW": -1.28, "HSE06-D3(BJ)": -1.32, "ωB97M-V": -1.28}, {"member": "amorphous WO₃ with 4.1 OH per nm² (a model of tungsten's native oxide)", "note": "D3's coefficients for W switch near these structures, by a step of about 0.13 eV for each such atom, so HSE06-D3(BJ)'s values are less sure.", "r²SCAN+rVV10": -1.14, "optB88-vdW": -1.19, "HSE06-D3(BJ)": -0.98, "ωB97M-V": -1.08}, {"member": "bare C54-TiSi₂(001)", "note": "The face has rearranged under the bound molecule, in that 3 of its Si–Si bonds parted. The binding includes that, and no barrier to it was searched for.", "r²SCAN+rVV10": -2.24, "rev-vdW-DF2": -2.06, "optB88-vdW": -2.1}, {"member": "bare Co(0001)", "r²SCAN+rVV10": -0.87, "rev-vdW-DF2": -0.72, "optB88-vdW": -0.77}, {"member": "bare Cu(111)", "r²SCAN+rVV10": -0.67, "rev-vdW-DF2": -0.47, "optB88-vdW": -0.53}, {"member": "bare Mo(110)", "note": "The bound molecule has a bond far longer than in the gas (C–O, by 20%), so it's only loosely called whole.", "r²SCAN+rVV10": -1.94, "rev-vdW-DF2": -1.69, "optB88-vdW": -1.72}, {"member": "bare Pt(111)", "r²SCAN+rVV10": -0.87, "rev-vdW-DF2": -0.65, "optB88-vdW": -0.69}, {"member": "bare Ru(0001)", "r²SCAN+rVV10": -1.11, "rev-vdW-DF2": -0.92, "optB88-vdW": -0.95}, {"member": "bare TiN(100)", "r²SCAN+rVV10": -1.21, "optB88-vdW": -1.12}, {"member": "bare cubic TaN(100), distorted", "note": "Our TaN(100) has only three planes, which may be too few. ", "r²SCAN+rVV10": -1.8, "rev-vdW-DF2": -1.46, "optB88-vdW": -1.62}, {"member": "hydroxylated monoclinic ZrO₂(-111), with 4.5 bridging OH per nm²", "note": "The face has rearranged under the bound molecule, in that 1 of its Zr–O bonds parted. The binding includes that, and no barrier to it was searched for.", "r²SCAN+rVV10": -1.53, "rev-vdW-DF2": -1.36, "optB88-vdW": -1.48, "HSE06-D3(BJ)": -1.56, "ωB97M-V": -1.49}, {"member": "methylated amorphous SiO₂ (a model of SiOCH), with 2.8 Si–CH₃ and 1.4 OH per nm²", "note": "The search for poses also met a reacted state (AcOH → C₂H₄O₂(CH₃)*, with what it took from the face in brackets) at about -1.0 eV in r²SCAN+rVV10, below the bound molecule and every product on the surface that is given. No path to it is given, so the molecule may be held more firmly than these values and rates suggest.", "r²SCAN+rVV10": -0.85, "rev-vdW-DF2": -0.79, "optB88-vdW": -0.95, "HSE06-D3(BJ)": -0.86, "ωB97M-V": -0.85}, {"member": "wurtzite CoO(0001) with 5.7 bridging OH per nm² (a model of cobalt's native oxide)", "note": "On the cobalt oxide, rev-vdW-DF2 and optB88-vdW nearly close the slab's gap (to 0.1 and 0.2 eV, against 0.9 in r²SCAN+rVV10 and 2.6 in HSE06-D3(BJ)), so their values there deserve less trust. For two layers' loss by heat they put the products 0.4 to 1.1 eV (18 to 36%) below r²SCAN+rVV10's, where HSE06-D3(BJ) put them 0.3 eV above.", "r²SCAN+rVV10": -0.83, "rev-vdW-DF2": -0.67, "optB88-vdW": -0.78, "HSE06-D3(BJ)": -0.8}, {"member": "β-Si₃N₄(0001) with 6.0 OH and 6.0 NH per nm²", "r²SCAN+rVV10": -0.83, "rev-vdW-DF2": -0.73, "optB88-vdW": -0.83, "HSE06-D3(BJ)": -0.78, "ωB97M-V": -0.81}]}, {"quantity": "the energy of the fastest reaction's top, from the reactants, in eV", "methods_and_checks": ["Plane-wave PAW DFT on slabs in the DFT code. Learned potentials proposed the structures, r²SCAN+rVV10 converged them, and any other method is a single point on those. Energies have no zero-point terms. The fastest of the searched reactions is taken for each member, by transition-state theory at 250 °C and 10 Pa, so its sort can change along the series. No rate can exceed the gas's collisions with a site. A star marks what is bound to the surface, and an amorphous face is one small patch, whose sites may not be typical. A product can fall back until its by-product leaves, or until a further step uses it up, which is assumed to take a second. An H atom that splits off an arriving molecule on a metal is assumed not to return. This method's transition states missed our check against measurements: r²SCAN+rVV10 put 18 of 19, mostly of small molecules on silicon and metals, lower against the gas than experiments do, and was off by 0.38 eV on average (76% of their mean size, or 3.7 decades in a rate at 250 °C), and rev-vdW-DF2 by 0.30 eV (59%). A second check judged r²SCAN+rVV10's mean errors by pass marks that we fixed beforehand. Its measurements are mostly of small molecules, and its desorptions mostly of weakly bound ones, near 200 K. The 55 free-energy barriers to desorption from metals were 22% off, mostly too high, which passes, but is no better than guessing one value for all (rev-vdW-DF2 was 30% off, mostly too low, and misses). Without Au and Ag r²SCAN+rVV10's error is 32%, which would miss. The 31 on bare oxides and graphite were 18% off, which passes (rev-vdW-DF2 was 29% off, and misses). The 20 prefactors of desorption were 1.5 decades off, mostly too high, which only just passes, but is no better than guessing one value for all. The 16 free-energy barriers to a first reaction on metals were 26% off, mostly too low, which misses (rev-vdW-DF2 was 26% off, mostly too low, and misses). The 14 free-energy barriers to a layer's decomposition on metals were 51% off, mostly too high, which misses, and is no better than guessing one value for all (rev-vdW-DF2 was 50% off, and misses). The worst was four times too high, in a perfect layer that left its fragments no free site, and 3 more layers gave no value. The 10 chances that a precursor reacts at a collision were 4.2 decades off, too high in 8, which misses, and is no better than guessing one value for all (rev-vdW-DF2 was 4.0 decades off, too high in 8, and misses). About half of those references are our estimates from the dose that saturates a face, whereas the calculation is for its best site. The 12 chances that H₂ or CH₄ reacts at a collision with a metal were 1.6 decades off, too high in 12, which passes (rev-vdW-DF2 was 1.0 decades off, too high in 10, and passes). The 43 full layers' densities were 27% off, which misses. On metals the outcome was right for 42 of 43 molecules that react on heating, and 18 of 27 that leave whole, which misses. Another 5 of its slowest cases hadn't ended. No rate was checked for a precursor of Mo, Ru or Hf, on a native oxide, or for any precursor on a layer. These are calculated steps on ideal slabs, and no forecast of whether or where a film grows, even where the methods agree. A rule that we built on such steps called 22 of 50 published cases of selective deposition rightly (44%), where always saying “no selectivity” gets 25."], "members": [{"member": "AlN(0001), with NH₂ on three in four of the top Al atoms and NH₃ on the rest", "note": "AcOH → C₂H₃O₂* + H*.", "r²SCAN+rVV10": -0.63, "rev-vdW-DF2": -0.53, "optB88-vdW": -0.6, "HSE06-D3(BJ)": -0.56, "ωB97M-V": -0.52}, {"member": "Si(100)-(2×1), with one H on each dimer atom", "note": "Si–H* + AcOH → Si–OAc* + H₂. Our H-terminated Si(100) is taken to keep all its H, but a dimer's loss of H₂ costs only 2.2 eV on average in r²SCAN+rVV10. So a hot face has some bare dimers, whose reactions are left out, and can outweigh those that are given.", "r²SCAN+rVV10": 0.74, "rev-vdW-DF2": 0.73, "optB88-vdW": 0.7, "HSE06-D3(BJ)": 0.83}, {"member": "TiN(111), with a full layer of O in the places of the next N, and H on one O in three", "note": "OH* + AcOH → OAc* + H₂O. Another proposed path, which might be lower, came to nothing in DFT. Its saddle is very loose, or another motion's. Our oxidised TiN ends in a closed, ordered layer, in which each O is bonded to three Ti, with no terminal OH or open Ti. In r²SCAN+rVV10 at 250 °C, eight inhibitors reacted 3 to 26 decades more slowly on it than on our amorphous TiO₂, so a real, disordered oxide on TiN may be far more reactive.", "r²SCAN+rVV10": 1.58, "rev-vdW-DF2": 1.68, "optB88-vdW": 1.57}, {"member": "a disordered RuO₂ layer on Ru(0001), with 3.8 OH per nm² (a model of ruthenium's native oxide)", "note": "OH* + AcOH → OAc* + H₂O. A path with no barrier was found. "}, {"member": "amorphous Al₂O₃ with 7.2 OH per nm²", "note": "OH* + AcOH → OAc* + H₂O. In r²SCAN+rVV10 its products lie 0.27 eV above that top, which can matter more to its rate. One of the face's protons moved to, or well towards, another atom under the bound molecule. The binding includes that, and no barrier to it was searched for.", "r²SCAN+rVV10": -0.9, "rev-vdW-DF2": -0.79, "HSE06-D3(BJ)": -0.87, "ωB97M-V": -0.85}, {"member": "amorphous HfO₂ with 6.7 OH per nm²", "note": "OH* + AcOH → OAc* + H₂O. In r²SCAN+rVV10 its products lie 0.49 eV above that top, which can matter more to its rate.", "r²SCAN+rVV10": -1.16, "rev-vdW-DF2": -0.94, "optB88-vdW": -1.06, "HSE06-D3(BJ)": -1.1}, {"member": "amorphous MoO₃ with 4.1 OH per nm² (a model of molybdenum's native oxide)", "note": "OH* + AcOH → OAc* + H₂O. Another proposed path, which might be lower, came to nothing in DFT. In r²SCAN+rVV10 its products lie 0.50 eV above that top, which can matter more to its rate. D3's coefficients for Mo switch near these structures, by a step of about 0.17 eV for each such atom, so HSE06-D3(BJ)'s values are less sure.", "r²SCAN+rVV10": -0.49, "rev-vdW-DF2": -0.36, "optB88-vdW": -0.48, "HSE06-D3(BJ)": -0.3, "ωB97M-V": -0.37}, {"member": "amorphous SiO₂ with 4.1 OH per nm²", "note": "OH* + AcOH → OAc* + H₂O.", "r²SCAN+rVV10": -0.02, "rev-vdW-DF2": 0.04, "optB88-vdW": -0.04, "HSE06-D3(BJ)": 0.04, "ωB97M-V": 0.09}, {"member": "amorphous Si₃N₄ with 4.3 NH₂ and 4.3 NH per nm²", "note": "NH₂* + AcOH → OAc* + NH₃. Its top has no imaginary vibration among the atoms that were moved, so it's very flat, or needs more of the face to move. Another reaction is quicker, but mostly turns back (AcOH → OAc* + H*, by O–H scission, opening one of the face's Si–N bonds).", "r²SCAN+rVV10": -0.25, "rev-vdW-DF2": -0.13, "optB88-vdW": -0.26, "HSE06-D3(BJ)": -0.19, "ωB97M-V": -0.16}, {"member": "amorphous Ta₂O₅ with 4.7 OH per nm²", "note": "OH* + AcOH → OAc* + H₂O. Its top is the highest structure on the lowest way through all that DFT's search calculated, and may be no true saddle. Its rate, and any one energy for its whole equation, let the by-product leave as the product takes its settled form, which has more bonds to the face. No barrier to that was searched for, so the rate is an upper limit. In r²SCAN+rVV10 its products lie 0.89 eV above that top, which can matter more to its rate.", "r²SCAN+rVV10": -1.2, "rev-vdW-DF2": -1.1, "optB88-vdW": -1.22, "HSE06-D3(BJ)": -1.07, "ωB97M-V": -1.1}, {"member": "amorphous TiO₂ with 4.1 OH per nm²", "note": "OH* + AcOH → OAc* + H₂O. In r²SCAN+rVV10 its products lie 0.40 eV above that top, which can matter more to its rate.", "r²SCAN+rVV10": -1.16, "rev-vdW-DF2": -0.95, "optB88-vdW": -1.05, "HSE06-D3(BJ)": -1.05, "ωB97M-V": -1.01}, {"member": "amorphous WO₃ with 4.1 OH per nm² (a model of tungsten's native oxide)", "note": "OH* + AcOH → OAc* + H₂O. Its top is the highest structure on the lowest way through all that DFT's search calculated, and may be no true saddle. Another reaction is quicker, but mostly turns back (AcOH → OAc* + H*, by O–H scission). D3's coefficients for W switch near these structures, by a step of about 0.13 eV for each such atom, so HSE06-D3(BJ)'s values are less sure.", "r²SCAN+rVV10": 0.34, "rev-vdW-DF2": 0.43, "optB88-vdW": 0.31, "HSE06-D3(BJ)": 0.59, "ωB97M-V": 0.55}, {"member": "bare C54-TiSi₂(001)", "note": "AcOH → OAc* + H*, by O–H scission. The face has rearranged under the bound molecule, in that 3 of its Si–Si bonds parted. The binding includes that, and no barrier to it was searched for.", "r²SCAN+rVV10": -1.36}, {"member": "bare Co(0001)", "note": "AcOH → OAc* + H*, by O–H scission.", "r²SCAN+rVV10": -0.61, "rev-vdW-DF2": -0.25, "optB88-vdW": -0.26}, {"member": "bare Cu(111)", "note": "AcOH → OAc* + H*, by O–H scission.", "r²SCAN+rVV10": 0.01, "rev-vdW-DF2": 0.24, "optB88-vdW": 0.2}, {"member": "bare Mo(110)", "note": "AcOH → C₂H₃O* + O* + H*, in which further bonds part too. Bonds other than its own changed too, and the energies include that. The bound molecule has a bond far longer than in the gas (C–O, by 20%), so it's only loosely called whole.", "r²SCAN+rVV10": -1.41, "rev-vdW-DF2": -1.21, "optB88-vdW": -1.19}, {"member": "bare Pt(111)", "note": "AcOH → OAc* + H*, by O–H scission.", "r²SCAN+rVV10": -0.28, "rev-vdW-DF2": -0.05, "optB88-vdW": -0.1}, {"member": "bare Ru(0001)", "note": "AcOH → OAc* + H*, by O–H scission.", "r²SCAN+rVV10": -0.72, "rev-vdW-DF2": -0.51, "optB88-vdW": -0.51}, {"member": "bare TiN(100)", "note": "AcOH → OAc* + H*, by O–H scission, with the H going to the face's N.", "r²SCAN+rVV10": -1.19, "rev-vdW-DF2": -1.01, "optB88-vdW": -1.08}, {"member": "hydroxylated monoclinic ZrO₂(-111), with 4.5 bridging OH per nm²", "note": "OH* + AcOH → OAc* + H₂O. A path with no barrier was found. The face has rearranged under the bound molecule, in that 1 of its Zr–O bonds parted. The binding includes that, and no barrier to it was searched for."}, {"member": "methylated amorphous SiO₂ (a model of SiOCH), with 2.8 Si–CH₃ and 1.4 OH per nm²", "note": "OH* + AcOH → OAc* + H₂O. The search for poses also met a reacted state (AcOH → C₂H₄O₂(CH₃)*, with what it took from the face in brackets) at about -1.0 eV in r²SCAN+rVV10, below the bound molecule and every product on the surface that is given. No path to it is given, so the molecule may be held more firmly than these values and rates suggest.", "r²SCAN+rVV10": -0.02, "rev-vdW-DF2": 0.05, "optB88-vdW": -0.04, "HSE06-D3(BJ)": 0.05, "ωB97M-V": 0.1}, {"member": "wurtzite CoO(0001) with 5.7 bridging OH per nm² (a model of cobalt's native oxide)", "note": "OH* + AcOH → OAc* + H₂O. A path with no barrier was found. On the cobalt oxide, rev-vdW-DF2 and optB88-vdW nearly close the slab's gap (to 0.1 and 0.2 eV, against 0.9 in r²SCAN+rVV10 and 2.6 in HSE06-D3(BJ)), so their values there deserve less trust. For two layers' loss by heat they put the products 0.4 to 1.1 eV (18 to 36%) below r²SCAN+rVV10's, where HSE06-D3(BJ) put them 0.3 eV above."}, {"member": "β-Si₃N₄(0001) with 6.0 OH and 6.0 NH per nm²", "note": "OH* + AcOH → OAc* + H₂O.", "rev-vdW-DF2": 0.98, "optB88-vdW": 0.94, "HSE06-D3(BJ)": 1.07, "ωB97M-V": 1.16}]}, {"quantity": "the fastest reaction's barrier from the bound molecule, in eV"}, {"quantity": "the fastest reaction's effective free-energy barrier G at 250 °C and 10 Pa, in eV, such that its rate for a site is (kT/h) exp(−G/kT)", "methods_and_checks": ["Plane-wave PAW DFT on slabs in the DFT code. Learned potentials proposed the structures, r²SCAN+rVV10 converged them, and any other method is a single point on those. Energies have no zero-point terms. The fastest of the searched reactions is taken for each member, by transition-state theory at 250 °C and 10 Pa, so its sort can change along the series. No rate can exceed the gas's collisions with a site. A star marks what is bound to the surface, and an amorphous face is one small patch, whose sites may not be typical. A product can fall back until its by-product leaves, or until a further step uses it up, which is assumed to take a second. An H atom that splits off an arriving molecule on a metal is assumed not to return. This method's transition states missed our check against measurements: r²SCAN+rVV10 put 18 of 19, mostly of small molecules on silicon and metals, lower against the gas than experiments do, and was off by 0.38 eV on average (76% of their mean size, or 3.7 decades in a rate at 250 °C), and rev-vdW-DF2 by 0.30 eV (59%). A second check judged r²SCAN+rVV10's mean errors by pass marks that we fixed beforehand. Its measurements are mostly of small molecules, and its desorptions mostly of weakly bound ones, near 200 K. The 55 free-energy barriers to desorption from metals were 22% off, mostly too high, which passes, but is no better than guessing one value for all (rev-vdW-DF2 was 30% off, mostly too low, and misses). Without Au and Ag r²SCAN+rVV10's error is 32%, which would miss. The 31 on bare oxides and graphite were 18% off, which passes (rev-vdW-DF2 was 29% off, and misses). The 20 prefactors of desorption were 1.5 decades off, mostly too high, which only just passes, but is no better than guessing one value for all. The 16 free-energy barriers to a first reaction on metals were 26% off, mostly too low, which misses (rev-vdW-DF2 was 26% off, mostly too low, and misses). The 14 free-energy barriers to a layer's decomposition on metals were 51% off, mostly too high, which misses, and is no better than guessing one value for all (rev-vdW-DF2 was 50% off, and misses). The worst was four times too high, in a perfect layer that left its fragments no free site, and 3 more layers gave no value. The 10 chances that a precursor reacts at a collision were 4.2 decades off, too high in 8, which misses, and is no better than guessing one value for all (rev-vdW-DF2 was 4.0 decades off, too high in 8, and misses). About half of those references are our estimates from the dose that saturates a face, whereas the calculation is for its best site. The 12 chances that H₂ or CH₄ reacts at a collision with a metal were 1.6 decades off, too high in 12, which passes (rev-vdW-DF2 was 1.0 decades off, too high in 10, and passes). The 43 full layers' densities were 27% off, which misses. On metals the outcome was right for 42 of 43 molecules that react on heating, and 18 of 27 that leave whole, which misses. Another 5 of its slowest cases hadn't ended. No rate was checked for a precursor of Mo, Ru or Hf, on a native oxide, or for any precursor on a layer. These are calculated steps on ideal slabs, and no forecast of whether or where a film grows, even where the methods agree. A rule that we built on such steps called 22 of 50 published cases of selective deposition rightly (44%), where always saying “no selectivity” gets 25."], "members": [{"member": "AlN(0001), with NH₂ on three in four of the top Al atoms and NH₃ on the rest", "note": "AcOH → C₂H₃O₂* + H*. No value is given, since a reaction is crossed far faster than any lasts, so that the rate would rest on what happens next."}, {"member": "Si(100)-(2×1), with one H on each dimer atom", "note": "Si–H* + AcOH → Si–OAc* + H₂. In r²SCAN+rVV10 that rate is 10^-6.5 s⁻¹. Our H-terminated Si(100) is taken to keep all its H, but a dimer's loss of H₂ costs only 2.2 eV on average in r²SCAN+rVV10. So a hot face has some bare dimers, whose reactions are left out, and can outweigh those that are given.", "r²SCAN+rVV10": 2.03, "rev-vdW-DF2": 2.02, "optB88-vdW": 1.99, "HSE06-D3(BJ)": 2.12, "ωB97M-V": 2.28}, {"member": "TiN(111), with a full layer of O in the places of the next N, and H on one O in three", "note": "OH* + AcOH → OAc* + H₂O. Another proposed path, which might be lower, came to nothing in DFT. Its saddle is very loose, or another motion's. In r²SCAN+rVV10 that rate is 10^-16.6 s⁻¹. Our oxidised TiN ends in a closed, ordered layer, in which each O is bonded to three Ti, with no terminal OH or open Ti. In r²SCAN+rVV10 at 250 °C, eight inhibitors reacted 3 to 26 decades more slowly on it than on our amorphous TiO₂, so a real, disordered oxide on TiN may be far more reactive.", "r²SCAN+rVV10": 3.08, "rev-vdW-DF2": 3.17, "optB88-vdW": 3.07}, {"member": "a disordered RuO₂ layer on Ru(0001), with 3.8 OH per nm² (a model of ruthenium's native oxide)", "note": "OH* + AcOH → OAc* + H₂O. A path with no barrier was found. In r²SCAN+rVV10 that rate is 10^4.5 s⁻¹."}, {"member": "amorphous Al₂O₃ with 7.2 OH per nm²", "note": "OH* + AcOH → OAc* + H₂O. In r²SCAN+rVV10 its products lie 0.27 eV above that top, which can matter more to its rate. In r²SCAN+rVV10 that rate is 10^4.5 s⁻¹. One of the face's protons moved to, or well towards, another atom under the bound molecule. The binding includes that, and no barrier to it was searched for."}, {"member": "amorphous HfO₂ with 6.7 OH per nm²", "note": "OH* + AcOH → OAc* + H₂O. In r²SCAN+rVV10 its products lie 0.49 eV above that top, which can matter more to its rate. In r²SCAN+rVV10 that rate is 10^4.5 s⁻¹."}, {"member": "amorphous MoO₃ with 4.1 OH per nm² (a model of molybdenum's native oxide)", "note": "OH* + AcOH → OAc* + H₂O. Another proposed path, which might be lower, came to nothing in DFT. In r²SCAN+rVV10 its products lie 0.50 eV above that top, which can matter more to its rate. In r²SCAN+rVV10 that rate is 10^3.0 s⁻¹. D3's coefficients for Mo switch near these structures, by a step of about 0.17 eV for each such atom, so HSE06-D3(BJ)'s values are less sure.", "rev-vdW-DF2": 1.12, "optB88-vdW": 1.02, "HSE06-D3(BJ)": 1.18, "ωB97M-V": 1.1}, {"member": "amorphous SiO₂ with 4.1 OH per nm²", "note": "OH* + AcOH → OAc* + H₂O. In r²SCAN+rVV10 that rate is 10^-1.0 s⁻¹.", "r²SCAN+rVV10": 1.46, "rev-vdW-DF2": 1.52, "optB88-vdW": 1.44, "HSE06-D3(BJ)": 1.52, "ωB97M-V": 1.57}, {"member": "amorphous Si₃N₄ with 4.3 NH₂ and 4.3 NH per nm²", "note": "NH₂* + AcOH → OAc* + NH₃. Its top has no imaginary vibration among the atoms that were moved, so it's very flat, or needs more of the face to move. Another reaction is quicker, but mostly turns back (AcOH → OAc* + H*, by O–H scission, opening one of the face's Si–N bonds). In r²SCAN+rVV10 that rate is 10^1.0 s⁻¹.", "rev-vdW-DF2": 1.38, "HSE06-D3(BJ)": 1.31, "ωB97M-V": 1.34}, {"member": "amorphous Ta₂O₅ with 4.7 OH per nm²", "note": "OH* + AcOH → OAc* + H₂O. Its top is the highest structure on the lowest way through all that DFT's search calculated, and may be no true saddle. Its rate, and any one energy for its whole equation, let the by-product leave as the product takes its settled form, which has more bonds to the face. No barrier to that was searched for, so the rate is an upper limit. In r²SCAN+rVV10 its products lie 0.89 eV above that top, which can matter more to its rate. In r²SCAN+rVV10 that rate is 10^4.4 s⁻¹."}, {"member": "amorphous TiO₂ with 4.1 OH per nm²", "note": "OH* + AcOH → OAc* + H₂O. In r²SCAN+rVV10 its products lie 0.40 eV above that top, which can matter more to its rate. In r²SCAN+rVV10 that rate is 10^4.5 s⁻¹."}, {"member": "amorphous WO₃ with 4.1 OH per nm² (a model of tungsten's native oxide)", "note": "OH* + AcOH → OAc* + H₂O. Its top is the highest structure on the lowest way through all that DFT's search calculated, and may be no true saddle. Another reaction is quicker, but mostly turns back (AcOH → OAc* + H*, by O–H scission). In r²SCAN+rVV10 that rate is 10^-4.5 s⁻¹. D3's coefficients for W switch near these structures, by a step of about 0.13 eV for each such atom, so HSE06-D3(BJ)'s values are less sure.", "r²SCAN+rVV10": 1.82, "rev-vdW-DF2": 1.91, "optB88-vdW": 1.79, "HSE06-D3(BJ)": 2.06, "ωB97M-V": 2.03}, {"member": "bare C54-TiSi₂(001)", "note": "AcOH → OAc* + H*, by O–H scission. In r²SCAN+rVV10 that rate is 10^4.5 s⁻¹. Even unreacted, the molecule stays bound for over a second. The face has rearranged under the bound molecule, in that 3 of its Si–Si bonds parted. The binding includes that, and no barrier to it was searched for."}, {"member": "bare Co(0001)", "note": "AcOH → OAc* + H*, by O–H scission. In r²SCAN+rVV10 that rate is 10^4.5 s⁻¹.", "rev-vdW-DF2": 0.97, "optB88-vdW": 0.96}, {"member": "bare Cu(111)", "note": "AcOH → OAc* + H*, by O–H scission. In r²SCAN+rVV10 that rate is 10^2.2 s⁻¹. By r²SCAN+rVV10 at 250 °C its H could return within a second, so its rate holds only if that H is carried off.", "r²SCAN+rVV10": 1.12, "rev-vdW-DF2": 1.35, "optB88-vdW": 1.31}, {"member": "bare Mo(110)", "note": "AcOH → C₂H₃O* + O* + H*, in which further bonds part too. Bonds other than its own changed too, and the energies include that. In r²SCAN+rVV10 that rate is 10^4.5 s⁻¹. The bound molecule has a bond far longer than in the gas (C–O, by 20%), so it's only loosely called whole."}, {"member": "bare Pt(111)", "note": "AcOH → OAc* + H*, by O–H scission. In r²SCAN+rVV10 that rate is 10^3.5 s⁻¹. By r²SCAN+rVV10 at 250 °C its H could return within a second, so its rate holds only if that H is carried off.", "rev-vdW-DF2": 1.21, "optB88-vdW": 1.16}, {"member": "bare Ru(0001)", "note": "AcOH → OAc* + H*, by O–H scission. In r²SCAN+rVV10 that rate is 10^4.5 s⁻¹."}, {"member": "bare TiN(100)", "note": "AcOH → OAc* + H*, by O–H scission, with the H going to the face's N. In r²SCAN+rVV10 that rate is 10^4.1 s⁻¹.", "r²SCAN+rVV10": 0.93, "rev-vdW-DF2": 1.2, "optB88-vdW": 1.08}, {"member": "hydroxylated monoclinic ZrO₂(-111), with 4.5 bridging OH per nm²", "note": "OH* + AcOH → OAc* + H₂O. A path with no barrier was found. In r²SCAN+rVV10 that rate is 10^4.5 s⁻¹. The face has rearranged under the bound molecule, in that 1 of its Zr–O bonds parted. The binding includes that, and no barrier to it was searched for."}, {"member": "methylated amorphous SiO₂ (a model of SiOCH), with 2.8 Si–CH₃ and 1.4 OH per nm²", "note": "OH* + AcOH → OAc* + H₂O. In r²SCAN+rVV10 that rate is 10^-0.9 s⁻¹. The search for poses also met a reacted state (AcOH → C₂H₄O₂(CH₃)*, with what it took from the face in brackets) at about -1.0 eV in r²SCAN+rVV10, below the bound molecule and every product on the surface that is given. No path to it is given, so the molecule may be held more firmly than these values and rates suggest.", "r²SCAN+rVV10": 1.45, "rev-vdW-DF2": 1.52, "optB88-vdW": 1.43, "HSE06-D3(BJ)": 1.52, "ωB97M-V": 1.57}, {"member": "wurtzite CoO(0001) with 5.7 bridging OH per nm² (a model of cobalt's native oxide)", "note": "OH* + AcOH → OAc* + H₂O. A path with no barrier was found. In r²SCAN+rVV10 that rate is 10^4.5 s⁻¹. On the cobalt oxide, rev-vdW-DF2 and optB88-vdW nearly close the slab's gap (to 0.1 and 0.2 eV, against 0.9 in r²SCAN+rVV10 and 2.6 in HSE06-D3(BJ)), so their values there deserve less trust. For two layers' loss by heat they put the products 0.4 to 1.1 eV (18 to 36%) below r²SCAN+rVV10's, where HSE06-D3(BJ) put them 0.3 eV above."}, {"member": "β-Si₃N₄(0001) with 6.0 OH and 6.0 NH per nm²", "note": "OH* + AcOH → OAc* + H₂O. In r²SCAN+rVV10 that rate is 10^-10.1 s⁻¹.", "r²SCAN+rVV10": 2.4, "rev-vdW-DF2": 2.39, "optB88-vdW": 2.36, "HSE06-D3(BJ)": 2.48, "ωB97M-V": 2.57}]}]}